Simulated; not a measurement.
{"material": "TiB₂ on GaN(10-10)", "family": "contacts to nitride semiconductors", "design": {"semiconductor": "GaN", "face": "(10-10)", "contact": "TiB2"}, "name": "TiB₂ on GaN(10-10)", "semiconductor": "GaN", "semiconductor_face": "(10-10)", "contact": "TiB2", "contact_structure": "AlB₂ type", "contact_space_group": "P6/mmm", "spin": "none, so any magnetic order is left out", "terminating_element": null, "segregated_element": null, "method": "Periodic cells of alternating semiconductor and contact, each with two interfaces and its own orientation of the contact, which takes the strain. The learned potential PET-MAD chose each cell's endings and arrangement. Our DFT code then relaxed all but the semiconductor's middle in r²SCAN (PAW, 480 eV). A barrier joins r²SCAN's Fermi level to the bulk's HSE06 band edges through the electrostatic potential in that middle, with spin–orbit coupling in the valence edge. It and the interface energy are means of the cell's two interfaces. The interface energy is against the bulk semiconductor and the strained contact, whose strain energy is the learned potential's, at the chemical potentials given, which are in the middle of any range that is left free, and against the pure element for any added atoms. That with no reservoir has each cell at the potentials that favour it least, of those that the two crystals allow. A relaxation has settled once its forces are under 0.12 eV/Å and the next step promises under 0.03 eV, or once they are under 0.35 eV/Å and two steps have gained under 0.03 eV.", "check_against_measurements": {"summary": "This method failed its comparison with measurements on such contacts. Against published electron barriers of 13 contacts on GaN and AlN, it was 1.16 eV off (root mean square), though studies of n-type and p-type layers differ by more than that among themselves. Within one study, the difference between two contacts was 1.00 eV off, which is worse than the 0.42 eV of predicting none. AlGaN₂, BN, most compounds and interface energies are unchecked. That comparison came before the search was made to favour stoichiometric faces, and a rerun of most of its cases was still worse than predicting none. The calculated gaps of GaN and AlN are 3.15 and 5.61 eV, against a measured 3.43 (Liu et al., MRS Proceedings) and 6.02 (Physical Review B 82, 075208, 2010). So these values are this method's, and aren't known to be a real contact's.", "properties": {}}, "notes": ["every interface is clean and at 0 K; the search lets the outer 3 to 4 Å of each crystal mix, which for a reactive metal can take up most or all of the contact, as that may be only 11 Å thick", "the search is short and can miss the lowest arrangement, and the barriers have no image lowering or band bending", "the k-mesh is shifted to leave out the zone's centre, so states at a band's very edge aren't sampled; a negative barrier means that the Fermi level lies in the band, and its size is rough", "VASP supplied the band edges' small steps from the k-mesh to the true extrema, and the spin–orbit shift", "in choosing the cells, any more or less N than a stoichiometric face has was priced at whichever end of the semiconductor's range of chemical potentials favours it least"], "electron_barrier_eV": 0.77, "hole_barrier_eV": 2.38, "hse06_band_gap_eV": 3.15, "interface_energy_J_per_m2": 2.16, "interface_energy_with_no_reservoir_J_per_m2": 3.69, "values_are": "means over the cells", "cells_without_a_result": 0, "barrier_standard_error_eV": 0.19, "barrier_standard_error_is": "from the 0.27 eV by which such a contact's cells usually scatter", "chemical_potentials_against_the_elements_eV": {"Ga": -0.65, "N": -0.65, "Ti": -1.68, "B": -0.84}, "cells": [{"contact_face": "(11-20)", "contact_strains_percent": [-0.9, -1.1], "area_angstrom2": 33.1, "formula": "B29Ga36N36Ti18", "electron_barrier_eV": 0.86, "hole_barrier_eV": 2.29, "interface_energy_J_per_m2": 2.38, "rough_electron_barriers_at_the_semiconductors_upper_and_lower_faces_from_the_field_in_its_middle_eV": [0.8, 0.92], "k_mesh": [6, 6, 1], "largest_force_eV_per_angstrom": 0.064, "relaxation_settled": true, "thickest_mixed_layer_angstrom": 0.0, "contact_atoms": 47, "contact_atoms_over_3.6_angstrom_from_the_semiconductors": 30, "structure_from_the_learned_potential": {"lattice_angstrom": [[3.188, 5.194, 0.0], [-3.188, 5.194, 0.0], [0.006, -3.074, 38.301]], "species": ["Ti", "Ti", "B", "B", "B", "B", "B", "B", "B", "B", "Ti", "Ti", "Ti", "Ti", "Ga", "Ga", "N", "N", "N", "N", "Ga", "Ga", "Ga", "Ga", "N", "N", "N", "N", "Ga", "Ga", "N", "N", "Ga", "Ga", "Ga", "N", "Ga", "N", "Ga", "N", "Ga", "N", "Ga", "N", "Ga", "N", "Ga", "N", "Ga", "N", "Ga", "N", "Ga", "N", "Ga", "N", "Ga", "N", "Ga", "N", "Ga", "N", "Ga", "N", "Ga", "N", "Ga", "Ga", "N", "N", "Ga", "Ga", "N", "N", "N", "N", "Ga", "Ga", "Ga", "N", "Ga", "N", "N", "Ga", "N", "Ga", "B", "Ti", "Ti", "Ti", "Ti", "B", "B", "B", "B", "B", "B", "B", "B", "Ti", "Ti", "Ti", "Ti", "B", "B", "B", "B", "Ti", "Ti", "B", "B", "B", "B", "Ti", "Ti", "B", "B", "B", "B"], "cartesian_positions_angstrom": [[-0.001, 0.501, -16.069], [-0.001, 5.695, -16.069], [1.594, 7.431, -16.065], [-1.595, 7.431, -16.066], [-1.596, 3.962, -16.063], [1.593, 3.962, -16.063], [1.593, 6.541, -14.606], [-1.595, 6.541, -14.606], [1.594, 4.841, -14.596], [-1.594, 4.841, -14.596], [0.0, 3.096, -14.509], [0.0, 8.29, -14.509], [-0.002, 0.511, -12.981], [-0.002, 5.705, -12.981], [1.596, 2.707, -12.093], [-1.592, 2.707, -12.093], [-1.596, 5.884, -11.83], [1.593, 5.884, -11.83], [1.593, 3.244, -10.164], [-1.596, 3.243, -10.164], [-1.595, 5.186, -10.048], [1.594, 5.186, -10.048], [-0.001, 7.783, -9.229], [-0.001, 2.589, -9.229], [-0.001, 5.83, -9.158], [-0.001, 0.636, -9.158], [-0.0, 3.231, -7.38], [-0.0, 8.425, -7.38], [-0.0, 5.189, -7.325], [-0.0, 10.383, -7.325], [1.594, 5.83, -6.422], [-1.595, 5.83, -6.422], [-1.594, 7.786, -6.446], [1.594, 7.786, -6.446], [1.594, 5.193, -4.586], [1.594, 3.237, -4.607], [-1.594, 5.193, -4.586], [-1.595, 3.237, -4.607], [0.0, 2.599, -3.682], [0.0, 0.642, -3.682], [0.0, 7.792, -3.682], [0.0, 5.836, -3.682], [0.0, 0.002, -1.841], [0.0, 8.433, -1.841], [0.0, 5.196, -1.841], [0.0, 3.239, -1.841], [1.594, 2.599, -0.92], [-1.594, 5.836, -0.92], [-1.594, 2.599, -0.92], [1.594, 5.836, -0.92], [-1.594, 5.196, 0.92], [-1.594, 3.239, 0.92], [1.594, 5.196, 0.92], [1.594, 3.239, 0.92], [0.0, 7.792, 1.841], [0.0, 5.836, 1.841], [0.0, 2.599, 1.841], [0.0, 0.642, 1.841], [0.0, 5.196, 3.682], [0.0, 3.239, 3.682], [0.0, 0.002, 3.682], [0.0, 8.433, 3.682], [-1.594, 2.599, 4.583], [1.594, 5.837, 4.603], [1.595, 2.596, 4.585], [-1.594, 5.835, 4.61], [1.595, 5.193, 6.432], [-1.594, 5.2, 6.447], [-1.594, 3.245, 6.428], [1.595, 3.236, 6.434], [-0.006, 2.595, 7.322], [0.008, 7.789, 7.322], [0.01, 5.833, 7.374], [-0.01, 0.64, 7.374], [-0.002, 3.244, 9.176], [0.004, 8.438, 9.175], [0.027, 5.191, 9.215], [-0.028, 10.385, 9.215], [-1.593, 7.768, 9.981], [-1.595, 5.798, 10.06], [1.596, 7.822, 10.079], [1.594, 5.853, 10.175], [-1.589, 7.819, 11.898], [-1.589, 5.806, 11.983], [-1.59, 2.931, 12.001], [1.598, 5.761, 12.206], [-1.588, 4.062, 13.017], [-0.098, 7.839, 13.139], [0.107, 2.642, 13.141], [0.016, 10.42, 14.522], [0.0, 5.226, 14.523], [-1.586, 3.478, 14.626], [1.601, 6.956, 14.676], [1.601, 3.485, 14.688], [-1.587, 6.973, 14.695], [-1.587, 4.362, 16.116], [1.601, 6.082, 16.126], [-1.587, 6.08, 16.134], [1.602, 4.363, 16.137], [0.007, 7.813, 16.146], [0.008, 2.619, 16.147], [0.007, 10.416, 17.654], [0.007, 5.222, 17.654], [-1.587, 6.95, 17.671], [1.601, 6.949, 17.669], [1.601, 3.491, 17.669], [-1.588, 3.489, 17.654], [0.008, 7.817, 19.18], [0.006, 2.623, 19.18], [-1.588, 4.353, 19.176], [1.601, 4.353, 19.183], [-1.588, 6.085, 19.183], [1.6, 6.085, 19.183], [0.006, 5.22, 20.708], [0.007, 10.413, 20.708], [1.6, 6.949, 20.699], [-1.588, 6.949, 20.699], [-1.589, 3.489, 20.694], [1.6, 3.489, 20.697]]}, "structure_relaxed_in_r2scan": {"lattice_angstrom": [[3.188, 5.194, 0.0], [-3.188, 5.194, 0.0], [0.006, -3.062, 38.247]], "species": ["Ti", "Ti", "B", "B", "B", "B", "B", "B", "B", "B", "Ti", "Ti", "Ti", "Ti", "Ga", "Ga", "N", "N", "N", "N", "Ga", "Ga", "Ga", "Ga", "N", "N", "N", "N", "Ga", "Ga", "N", "N", "Ga", "Ga", "Ga", "N", "Ga", "N", "Ga", "N", "Ga", "N", "Ga", "N", "Ga", "N", "Ga", "N", "Ga", "N", "Ga", "N", "Ga", "N", "Ga", "N", "Ga", "N", "Ga", "N", "Ga", "N", "Ga", "N", "Ga", "N", "Ga", "Ga", "N", "N", "Ga", "Ga", "N", "N", "N", "N", "Ga", "Ga", "Ga", "N", "Ga", "N", "N", "Ga", "N", "Ga", "B", "Ti", "Ti", "Ti", "Ti", "B", "B", "B", "B", "B", "B", "B", "B", "Ti", "Ti", "Ti", "Ti", "B", "B", "B", "B", "Ti", "Ti", "B", "B", "B", "B", "Ti", "Ti", "B", "B", "B", "B"], "cartesian_positions_angstrom": [[0.0, 0.499, -16.044], [-0.001, 5.693, -16.044], [1.594, 7.429, -16.035], [-1.595, 7.428, -16.035], [-1.595, 3.958, -16.037], [1.594, 3.957, -16.037], [1.594, 6.55, -14.57], [-1.595, 6.55, -14.569], [1.594, 4.839, -14.572], [-1.595, 4.838, -14.574], [-0.001, 3.093, -14.503], [-0.0, 8.287, -14.503], [-0.0, 0.492, -12.958], [-0.001, 5.686, -12.958], [1.594, 2.704, -12.098], [-1.594, 2.704, -12.097], [-1.595, 5.886, -11.809], [1.594, 5.89, -11.809], [1.594, 3.251, -10.174], [-1.594, 3.251, -10.174], [-1.594, 5.191, -10.037], [1.594, 5.191, -10.038], [-0.0, 7.791, -9.243], [0.0, 2.597, -9.243], [-0.0, 5.842, -9.149], [-0.0, 0.648, -9.149], [-0.0, 3.237, -7.385], [-0.0, 8.431, -7.385], [-0.0, 5.193, -7.327], [-0.0, 10.387, -7.327], [1.594, 5.836, -6.422], [-1.594, 5.836, -6.422], [-1.594, 7.791, -6.453], [1.594, 7.791, -6.453], [1.594, 5.194, -4.591], [1.594, 3.238, -4.608], [-1.594, 5.194, -4.591], [-1.594, 3.238, -4.608], [0.0, 2.599, -3.682], [0.0, 0.642, -3.682], [0.0, 7.792, -3.682], [0.0, 5.836, -3.682], [0.0, 0.002, -1.841], [0.0, 8.433, -1.841], [0.0, 5.196, -1.841], [0.0, 3.239, -1.841], [1.594, 2.599, -0.92], [-1.594, 5.836, -0.92], [-1.594, 2.599, -0.92], [1.594, 5.836, -0.92], [-1.594, 5.196, 0.92], [-1.594, 3.239, 0.92], [1.594, 5.196, 0.92], [1.594, 3.239, 0.92], [0.0, 7.792, 1.841], [0.0, 5.836, 1.841], [0.0, 2.599, 1.841], [0.0, 0.642, 1.841], [0.0, 5.196, 3.682], [0.0, 3.239, 3.682], [0.0, 0.002, 3.682], [0.0, 8.433, 3.682], [-1.594, 2.597, 4.59], [1.594, 5.834, 4.601], [1.594, 2.593, 4.593], [-1.594, 5.832, 4.61], [1.595, 5.187, 6.438], [-1.593, 5.195, 6.456], [-1.593, 3.239, 6.427], [1.595, 3.229, 6.434], [-0.007, 2.586, 7.331], [0.009, 7.78, 7.331], [0.013, 5.826, 7.373], [-0.011, 0.633, 7.373], [-0.001, 3.236, 9.17], [0.005, 8.43, 9.17], [0.028, 5.182, 9.23], [-0.024, 10.376, 9.23], [-1.592, 7.746, 9.975], [-1.593, 5.789, 10.053], [1.596, 7.808, 10.079], [1.596, 5.841, 10.196], [-1.59, 7.824, 11.879], [-1.592, 5.819, 12.016], [-1.59, 2.922, 11.992], [1.598, 5.812, 12.24], [-1.59, 4.063, 13.003], [-0.112, 7.855, 13.133], [0.12, 2.662, 13.133], [0.026, 10.43, 14.516], [-0.016, 5.236, 14.517], [-1.59, 3.477, 14.613], [1.599, 6.964, 14.671], [1.599, 3.493, 14.687], [-1.589, 6.965, 14.672], [-1.589, 4.366, 16.102], [1.599, 6.09, 16.115], [-1.589, 6.082, 16.12], [1.599, 4.374, 16.131], [-0.001, 7.822, 16.14], [0.011, 2.628, 16.14], [0.004, 10.421, 17.635], [0.006, 5.227, 17.635], [-1.589, 6.955, 17.652], [1.599, 6.956, 17.652], [1.599, 3.499, 17.654], [-1.589, 3.497, 17.639], [0.006, 7.825, 19.165], [0.004, 2.631, 19.165], [-1.589, 4.361, 19.16], [1.599, 4.362, 19.168], [-1.589, 6.093, 19.163], [1.599, 6.094, 19.163], [0.005, 5.228, 20.69], [0.006, 10.422, 20.69], [1.599, 6.956, 20.678], [-1.589, 6.956, 20.678], [-1.589, 3.499, 20.678], [1.599, 3.499, 20.68]]}}, {"contact_face": "(0001)", "contact_strains_percent": [5.4, -0.9], "area_angstrom2": 33.1, "formula": "B32Ga28N28Ti20", "electron_barrier_eV": 0.68, "hole_barrier_eV": 2.47, "interface_energy_J_per_m2": 1.95, "k_mesh": [6, 6, 1], "largest_force_eV_per_angstrom": 0.058, "relaxation_settled": true, "thickest_mixed_layer_angstrom": 0.0, "contact_atoms": 52, "contact_atoms_over_3.6_angstrom_from_the_semiconductors": 32, "structure_from_the_learned_potential": {"lattice_angstrom": [[3.188, 5.194, 0.0], [-3.188, 5.194, 0.0], [1.601, 0.011, 34.397]], "species": ["Ti", "Ti", "Ti", "Ti", "B", "B", "B", "B", "B", "B", "B", "B", "Ti", "Ti", "Ti", "Ti", "N", "N", "Ga", "Ga", "Ga", "Ga", "N", "N", "N", "N", "Ga", "Ga", "Ga", "N", "Ga", "N", "Ga", "N", "Ga", "N", "Ga", "N", "Ga", "N", "Ga", "N", "Ga", "N", "Ga", "N", "Ga", "N", "Ga", "N", "Ga", "N", "Ga", "N", "Ga", "N", "Ga", "N", "Ga", "N", "Ga", "Ga", "N", "N", "N", "N", "Ga", "Ga", "Ga", "Ga", "N", "N", "Ti", "Ti", "Ti", "Ti", "B", "B", "B", "B", "B", "B", "B", "B", "Ti", "Ti", "Ti", "Ti", "B", "B", "B", "B", "B", "B", "B", "B", "Ti", "Ti", "Ti", "Ti", "B", "B", "B", "B", "B", "B", "B", "B"], "cartesian_positions_angstrom": [[-1.599, 6.844, -13.978], [1.589, 6.844, -13.978], [-0.005, 9.437, -13.976], [-0.005, 4.243, -13.976], [-0.005, 5.98, -12.414], [-0.005, 0.786, -12.414], [-0.004, 7.706, -12.368], [-0.004, 2.512, -12.368], [-1.599, 5.11, -12.361], [1.59, 5.11, -12.361], [1.59, 3.367, -12.356], [-1.599, 3.367, -12.356], [-0.003, 9.547, -10.834], [-0.003, 4.353, -10.834], [-1.597, 6.764, -10.781], [1.591, 6.764, -10.781], [-0.004, 0.63, -9.419], [-0.004, 5.824, -9.419], [-0.002, 2.602, -8.986], [-0.002, 7.796, -8.986], [-0.0, 5.214, -7.466], [-0.0, 10.408, -7.466], [0.001, 8.459, -7.227], [0.001, 3.265, -7.227], [-1.595, 5.837, -6.515], [1.594, 5.837, -6.515], [-1.593, 7.783, -6.37], [1.595, 7.783, -6.37], [1.594, 5.199, -4.616], [1.594, 3.246, -4.574], [-1.594, 5.199, -4.616], [-1.594, 3.246, -4.574], [0.0, 2.599, -3.682], [0.0, 0.642, -3.682], [0.0, 7.792, -3.682], [0.0, 5.836, -3.682], [0.0, 0.002, -1.841], [0.0, 8.433, -1.841], [0.0, 5.196, -1.841], [0.0, 3.239, -1.841], [1.594, 2.599, -0.92], [-1.594, 5.836, -0.92], [-1.594, 2.599, -0.92], [1.594, 5.836, -0.92], [-1.594, 5.196, 0.92], [-1.594, 3.239, 0.92], [1.594, 5.196, 0.92], [1.594, 3.239, 0.92], [0.0, 7.792, 1.841], [0.0, 5.836, 1.841], [0.0, 2.599, 1.841], [0.0, 0.642, 1.841], [0.0, 5.196, 3.682], [0.0, 3.239, 3.682], [0.0, 0.002, 3.682], [0.0, 8.433, 3.682], [-1.594, 2.605, 4.617], [1.594, 5.844, 4.574], [1.595, 2.605, 4.617], [-1.594, 5.844, 4.574], [-1.593, 5.192, 6.37], [1.596, 5.192, 6.37], [1.595, 3.246, 6.515], [-1.593, 3.246, 6.515], [0.001, 5.869, 7.228], [0.001, 0.675, 7.228], [0.001, 7.819, 7.467], [0.001, 2.625, 7.467], [0.001, 5.208, 8.985], [0.001, 10.402, 8.985], [0.002, 8.434, 9.42], [0.001, 3.24, 9.42], [1.594, 4.175, 10.782], [-1.595, 4.175, 10.782], [-0.001, 1.764, 10.833], [-0.001, 6.958, 10.833], [-1.596, 5.973, 12.355], [1.593, 5.973, 12.355], [1.593, 7.716, 12.36], [-1.596, 7.716, 12.36], [-0.001, 10.313, 12.367], [-0.001, 5.119, 12.367], [-0.001, 8.587, 12.414], [-0.001, 3.393, 12.414], [-0.0, 6.85, 13.977], [-0.0, 1.656, 13.977], [1.594, 4.258, 13.98], [-1.595, 4.258, 13.98], [-0.0, 5.122, 15.589], [-1.595, 7.72, 15.589], [1.594, 7.72, 15.589], [-0.0, 10.316, 15.589], [-0.0, 3.386, 15.594], [-1.595, 5.984, 15.59], [1.594, 5.984, 15.59], [-0.0, 8.58, 15.594], [-1.593, 4.256, 17.199], [0.001, 1.659, 17.198], [0.001, 6.852, 17.198], [1.595, 4.256, 17.199], [0.001, 5.124, 18.807], [-1.594, 7.72, 18.807], [1.595, 7.72, 18.807], [0.001, 10.317, 18.807], [0.001, 3.387, 18.807], [-1.594, 5.983, 18.804], [1.595, 5.983, 18.804], [0.001, 8.581, 18.807]]}, "structure_relaxed_in_r2scan": {"lattice_angstrom": [[3.188, 5.194, 0.0], [-3.188, 5.194, 0.0], [1.596, 0.004, 34.343]], "species": ["Ti", "Ti", "Ti", "Ti", "B", "B", "B", "B", "B", "B", "B", "B", "Ti", "Ti", "Ti", "Ti", "N", "N", "Ga", "Ga", "Ga", "Ga", "N", "N", "N", "N", "Ga", "Ga", "Ga", "N", "Ga", "N", "Ga", "N", "Ga", "N", "Ga", "N", "Ga", "N", "Ga", "N", "Ga", "N", "Ga", "N", "Ga", "N", "Ga", "N", "Ga", "N", "Ga", "N", "Ga", "N", "Ga", "N", "Ga", "N", "Ga", "Ga", "N", "N", "N", "N", "Ga", "Ga", "Ga", "Ga", "N", "N", "Ti", "Ti", "Ti", "Ti", "B", "B", "B", "B", "B", "B", "B", "B", "Ti", "Ti", "Ti", "Ti", "B", "B", "B", "B", "B", "B", "B", "B", "Ti", "Ti", "Ti", "Ti", "B", "B", "B", "B", "B", "B", "B", "B"], "cartesian_positions_angstrom": [[-1.596, 6.86, -13.969], [1.592, 6.86, -13.969], [-0.002, 9.447, -13.965], [-0.002, 4.253, -13.965], [-0.002, 5.996, -12.413], [-0.002, 0.802, -12.413], [-0.002, 7.725, -12.35], [-0.002, 2.531, -12.35], [-1.596, 5.128, -12.368], [1.592, 5.128, -12.368], [1.592, 3.379, -12.33], [-1.596, 3.379, -12.33], [-0.002, 9.571, -10.828], [-0.002, 4.377, -10.828], [-1.596, 6.778, -10.793], [1.592, 6.778, -10.793], [-0.002, 0.619, -9.39], [-0.002, 5.813, -9.39], [-0.002, 2.573, -8.989], [-0.002, 7.767, -8.989], [-0.001, 5.21, -7.472], [-0.001, 10.404, -7.472], [-0.001, 8.457, -7.228], [-0.001, 3.263, -7.228], [-1.595, 5.84, -6.501], [1.594, 5.84, -6.501], [-1.595, 7.789, -6.373], [1.594, 7.789, -6.373], [1.594, 5.2, -4.625], [1.594, 3.246, -4.565], [-1.594, 5.2, -4.625], [-1.594, 3.246, -4.565], [0.0, 2.599, -3.682], [0.0, 0.642, -3.682], [0.0, 7.792, -3.682], [0.0, 5.836, -3.682], [0.0, 0.002, -1.841], [0.0, 8.433, -1.841], [0.0, 5.196, -1.841], [0.0, 3.239, -1.841], [1.594, 2.599, -0.92], [-1.594, 5.836, -0.92], [-1.594, 2.599, -0.92], [1.594, 5.836, -0.92], [-1.594, 5.196, 0.92], [-1.594, 3.239, 0.92], [1.594, 5.196, 0.92], [1.594, 3.239, 0.92], [0.0, 7.792, 1.841], [0.0, 5.836, 1.841], [0.0, 2.599, 1.841], [0.0, 0.642, 1.841], [0.0, 5.196, 3.682], [0.0, 3.239, 3.682], [0.0, 0.002, 3.682], [0.0, 8.433, 3.682], [-1.594, 2.604, 4.626], [1.594, 5.844, 4.565], [1.594, 2.604, 4.626], [-1.594, 5.844, 4.565], [-1.594, 5.195, 6.375], [1.594, 5.195, 6.375], [1.594, 3.245, 6.502], [-1.594, 3.245, 6.502], [-0.0, 5.862, 7.23], [0.0, 0.668, 7.23], [0.0, 7.81, 7.474], [0.0, 2.616, 7.474], [-0.0, 5.174, 8.992], [-0.0, 10.368, 8.992], [0.0, 8.414, 9.394], [0.0, 3.22, 9.394], [1.594, 4.185, 10.797], [-1.594, 4.185, 10.797], [-0.0, 1.784, 10.833], [-0.0, 6.978, 10.833], [-1.594, 5.98, 12.336], [1.594, 5.98, 12.336], [1.594, 7.729, 12.373], [-1.594, 7.729, 12.373], [-0.0, 10.326, 12.356], [-0.0, 5.132, 12.356], [-0.0, 8.598, 12.418], [-0.0, 3.404, 12.418], [-0.0, 6.854, 13.971], [-0.0, 1.66, 13.971], [1.594, 4.267, 13.975], [-1.594, 4.267, 13.975], [-0.0, 5.131, 15.574], [-1.594, 7.728, 15.577], [1.594, 7.728, 15.577], [-0.0, 10.325, 15.574], [-0.0, 3.391, 15.577], [-1.594, 5.991, 15.576], [1.594, 5.991, 15.576], [-0.0, 8.585, 15.577], [-1.594, 4.262, 17.174], [-0.0, 1.665, 17.176], [-0.0, 6.859, 17.176], [1.594, 4.262, 17.174], [-0.0, 5.131, 18.772], [-1.594, 7.728, 18.776], [1.594, 7.728, 18.776], [-0.0, 10.325, 18.772], [-0.0, 3.394, 18.774], [-1.594, 5.988, 18.772], [1.594, 5.988, 18.772], [-0.0, 8.588, 18.774]]}}], "notes_on_the_results": {"notes": ["the search could add or remove atoms at the chemical potentials given, as if from a reservoir, and the interface energy includes what that gained; had the two crystals been their only source, with pure elements left over, the same cells would give 3.69 J/m², or less if those elements reacted in turn"]}, "run_times": ["structure search with the learned potential PET-MAD, 3 runs (108 to 119 atoms): 619 to 666 s each on 16 vCPUs (AMD EPYC).", "r²SCAN relaxation in our DFT code, 2 runs (108 to 119 atoms): 156 to 212 s each on 16 vCPUs (AMD EPYC, Intel Xeon).", "r²SCAN single point in our DFT code (119 atoms): 536 s on 16 vCPUs (AMD EPYC).", "r²SCAN single point in our DFT code (108 atoms): 101 s on 16 vCPUs (AMD EPYC)."]}